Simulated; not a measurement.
{"formula": "Ca2Ir2P", "space_group": "C2/c", "property": "electric field gradients and quadrupole couplings", "method": {"name": "r²SCAN", "program": "dft", "known_error": "These runs use's own PAW data, which differ from the ground state's."}, "notes": ["The gradients are for atoms at rest. Vzz is the tensor's principal value of largest size. A coupling is the size of eQVzz/h, for the isotope's tabulated quadrupole moment Q (Stone, IAEA, INDC(NDS)-0833, 2021).", "Spin–orbit coupling is left out, which can move the gradients at and beside Ir. In our tests it moved some heavy elements' by next to nothing, and Bi's in Bi₂Se₃ by over half."], "caution": "Some of these results are doubtful; see the notes after them.", "values": {"sites": {"Ca": {"Vzz_1e21_V_per_m2": 5.13, "asymmetry": 0.74, "isotope": "43Ca", "quadrupole_coupling_size_MHz": 5.06, "highest_NQR_line_MHz": 1.02}, "Ir": {"Vzz_1e21_V_per_m2": -37.8, "asymmetry": 0.89, "Vzz_axis": "at 55° to its shortest bond (to P)", "isotope": "191Ir", "quadrupole_coupling_size_MHz": 745, "highest_NQR_line_MHz": 419}, "P": {"Vzz_1e21_V_per_m2": -3.07, "asymmetry": 0.34}}}, "structure": {"cell": {"a": 9.459, "b": 5.771, "c": 7.355, "beta": 99.69}, "sites": [["Ca", "8f", 0.1505, 0.125, 0.1473], ["Ir", "8f", 0.1236, 0.3621, 0.5065], ["P", "4e", 0, 0.5688, 0.25]], "relaxed_in": "r²SCAN", "starting_structure": "a calculated one from the Alexandria database"}, "ground_state": {"method": "r²SCAN", "program": "dft", "energy_above_hull_meV_per_atom": 64, "magnetic_order": "none"}, "notes_on_the_results": {"notes": ["By Löwdin's projections in the DFT code, Ir's d orbitals hold 8.20 electrons, and dxy + dx²−y² − (dxz + dyz)/2 − dz² is +0.17, with z along the axis of Vzz. These counts move charge from anions to cations, so they compare only between sites with like neighbours, and to about 0.03 electron. A positive imbalance makes Vzz more positive, but uneven p orbitals, which aren't counted, often outweigh it.", "The gradient at Ir is less sure than the known error says.", "At Ca and P, a coarser mesh of k-points may change the gradient by up to a quarter, or by 0.04 × 10²¹ V/m² where it is small.", "Where the asymmetry is near 1, Vzz's sign and axis say little."]}, "run_times": {"this_property": ["r²SCAN single point with electric field gradients (10 atoms, 2,250 k-points): 62 s on 16 vCPUs (Intel Xeon).", "r²SCAN single point with electric field gradients on a coarser k-mesh as a check (10 atoms, 1,008 k-points): 3.0 min on 4 vCPUs (Intel Xeon).", "r²SCAN single point (10 atoms, 480 k-points): 16 s on 16 vCPUs (AMD EPYC).", "Together these used 33 vCPU-minutes."]}}